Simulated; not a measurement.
{"formula": "V6GaSi", "space_group": "Pm-3", "property": "magnetic moments under pressure", "method": {"name": "r²SCAN, from cells of slightly less and more volume with the shape and atoms relaxed, at 0 K", "program": "dft", "known_error": "In our tests of r²SCAN on three strongly magnetic metals, the net moment's fall with pressure was within 12% of the measured one in two of them, but three times too small in YFe₂, and in 29 crystals whose d ln m/d ln V was 1 or more, another meta-GGA found no magnetic order in half, and typically differed by a factor of two in the rest."}, "caution": "The crystal's structure or ground state is in some doubt; see the notes after the results.", "structure": {"cell": {"a": 4.716}, "sites": [["V", "6f", 0.2567, 0, 0.5], ["Ga", "1a", 0, 0, 0], ["Si", "1b", 0.5, 0.5, 0.5]], "relaxed_in": "r²SCAN", "starting_structure": "a calculated one from the Materials Project"}, "values": {"log_moment_slope_with_log_volume": 1.27, "hydrostatic_bulk_modulus_GPa": 193}, "ground_state": {"method": "r²SCAN", "program": "dft", "energy_above_hull_meV_per_atom": 27, "magnetic_order": "ferromagnetic"}, "notes_on_the_results": {"notes": ["With 2% less and more volume (steps of 0.02 in ln V), and the shape and atoms relaxed, in the same magnetic order, the pressure changes by +4.01 and −3.69 GPa, which is a bulk modulus of 193 GPa.", "The integral of the spin density's size, which is 0.30 μB per atom, changes by −2.51% when squeezed and by +2.58% when stretched, so d ln m/d ln V is 1.27. The net moment changes by −0.053 and +0.054 μB per formula unit.", "The remaining notes are on the crystal's structure and ground state.", "DFT often gives a metal weak moments that the real one lacks, so this one's may not be real."]}, "run_times": {"this_property": ["r²SCAN relaxation in a fixed cell, 3 runs (8 atoms, 864 k-points, spin-polarised): from 9 s (1 step) to 18 s (4 steps) on 16 vCPUs (Intel Xeon), summing to 37 s."]}}